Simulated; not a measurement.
{"formula": "Ra2Nb2O7", "space_group": "Cmc2_1", "property": "electric field gradients and quadrupole couplings", "method": {"name": "r²SCAN", "program": "dft", "known_error": "In our tests on 74 crystals, 83 quadrupole couplings of various elements lay typically 10% from the measured ones, and within 25% four times in five, though small ones can be far off."}, "notes": ["The gradients are for atoms at rest. Vzz is the tensor's principal value of largest size. A coupling is the size of eQVzz/h, for the isotope's tabulated quadrupole moment Q (Stone, IAEA, INDC(NDS)-0833, 2021). A site's number counts its element's sites in the structure's order.", "We haven't compared a gradient at Ra1 and Ra2 with measurement, so the known error doesn't cover it.", "The values leave out spin–orbit coupling.", "The remaining notes are on the crystal's structure and ground state.", "Nearly all the compounds of Ra from which the hull is built are copies of like elements' compounds, so a missing competing phase is likelier than usual.", "In a wide-gap oxide of Ti, V, Nb, Ta, Mo or W, the gap in r²SCAN is typically 0 to 15% below the measured edge of absorption, by our tests."], "caution": "Some of these results are doubtful; see the notes after them.", "structure": {"cell": {"a": 3.996, "b": 27.811, "c": 6.347}, "sites": [["Ra", "4a", 0, 0.0497, 0], ["Ra", "4a", 0, 0.1994, 0.3841], ["Nb", "4a", 0, 0.3358, 0.4132], ["Nb", "4a", 0, 0.4322, 0.988], ["O", "4a", 0, 0.0594, 0.5272], ["O", "4a", 0, 0.1526, 0.9561], ["O", "4a", 0, 0.2869, 0.6115], ["O", "4a", 0, 0.2992, 0.1808], ["O", "4a", 0, 0.386, 0.7847], ["O", "4a", 0, 0.4036, 0.2762], ["O", "4a", 0, 0.4889, 0.8232]], "relaxed_in": "r²SCAN", "starting_structure": "a guess, made by putting other elements into another crystal's structure, with its cell estimated from like compounds, by learned potentials and a fit to DFT's volumes"}, "values": {"sites": {"Ra1": {"Vzz_1e21_V_per_m2": 14.9, "asymmetry": 0.99}, "Ra2": {"Vzz_1e21_V_per_m2": 32.9, "asymmetry": 0.34}, "Nb1": {"Vzz_1e21_V_per_m2": 14.4, "asymmetry": 0.99, "isotope": "93Nb", "quadrupole_coupling_size_MHz": 112, "highest_NQR_line_MHz": 17.0}, "Nb2": {"Vzz_1e21_V_per_m2": 14.3, "asymmetry": 0.86, "Vzz_axis": "at 12° to its shortest bond (to O)", "isotope": "93Nb", "quadrupole_coupling_size_MHz": 111, "highest_NQR_line_MHz": 17.3}, "O1": {"Vzz_1e21_V_per_m2": -3.48, "asymmetry": 0.78, "isotope": "17O", "quadrupole_coupling_size_MHz": 2.15, "highest_NQR_line_MHz": 0.591}, "O2": {"Vzz_1e21_V_per_m2": 4.05, "asymmetry": 0.66, "isotope": "17O", "quadrupole_coupling_size_MHz": 2.51, "highest_NQR_line_MHz": 0.702}, "O3": {"Vzz_1e21_V_per_m2": -1.84, "asymmetry": 0.0, "isotope": "17O", "quadrupole_coupling_size_MHz": 1.14, "highest_NQR_line_MHz": 0.341}, "O4": {"Vzz_1e21_V_per_m2": 0.87, "asymmetry": 0.43, "isotope": "17O", "quadrupole_coupling_size_MHz": 0.538, "highest_NQR_line_MHz": 0.156}, "O5": {"Vzz_1e21_V_per_m2": -0.99, "asymmetry": 0.42, "isotope": "17O", "quadrupole_coupling_size_MHz": 0.612, "highest_NQR_line_MHz": 0.178}, "O6": {"Vzz_1e21_V_per_m2": 3.45, "asymmetry": 0.43, "isotope": "17O", "quadrupole_coupling_size_MHz": 2.13, "highest_NQR_line_MHz": 0.618}, "O7": {"Vzz_1e21_V_per_m2": 2.17, "asymmetry": 0.37, "isotope": "17O", "quadrupole_coupling_size_MHz": 1.34, "highest_NQR_line_MHz": 0.392}}}, "ground_state": {"method": "r²SCAN", "program": "dft", "energy_above_hull_meV_per_atom": 14, "magnetic_order": "none"}, "notes_on_the_results": {"notes": ["By Löwdin's projections, Nb1's d orbitals hold 3.10 electrons, and dxy + dx²−y² − (dxz + dyz)/2 − dz² is −0.05, with z along the axis of Vzz; Nb2's d orbitals hold 3.11 electrons, and dxy + dx²−y² − (dxz + dyz)/2 − dz² is −0.05, with z along the axis of Vzz. These counts move charge from anions to cations, so they compare only between sites with like neighbours, and to about 0.03 electron. A positive imbalance makes Vzz more positive, but uneven p orbitals, which aren't counted, often outweigh it.", "Where the asymmetry is near 1, Vzz's sign and axis say little.", "The remaining notes are on the crystal's structure and ground state.", "The crystal's relaxation moved far from the starting structure."]}, "run_times": {"this_property": ["r²SCAN single point with electric field gradients (22 atoms, 120 k-points): 1.8 min on 4 vCPUs (Intel Xeon).", "r²SCAN single point (22 atoms, 120 k-points): 2.6 min on 4 vCPUs (Intel Xeon).", "Together these used 17 vCPU-minutes."]}}